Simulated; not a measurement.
{"formula": "KMgCl2F", "space_group": "P4/mmm", "property": "Bader charges", "method": {"name": "r²SCAN, with Bader's analysis of the density", "program": "our DFT code", "known_error": "In our tests on over 100 crystals, our DFT code's and VASP's mean charges of an element differed by 0.01 e in the median, and by about 0.3 e at most, in perchlorates, where our DFT code's match a calculation with all the electrons."}, "notes": ["A Bader charge is not an oxidation state: in a salt it's usually smaller, and in an alloy it also counts how the atoms share the space.", "Our own script averages the atoms' charges, and gives any maximum of the density on a bond between two like atoms of a non-metal or metalloid to those atoms.", "The remaining notes are on the crystal's structure and ground state.", "The gap of a halide in r²SCAN is typically 25 to 35% too narrow, by our tests."], "values": {"mean_charges_e": {"K": 0.87, "Mg": 1.77, "Cl": -0.86, "F": -0.92}, "mean_basin_volumes_Å3": {"K": 19.8, "Mg": 5.2, "Cl": 29.9, "F": 16.4}}, "structure": {"cell": {"a": 5.115, "c": 3.862}, "sites": [["K", "1a", 0, 0, 0], ["Mg", "1d", 0.5, 0.5, 0.5], ["Cl", "2e", 0, 0.5, 0.5], ["F", "1c", 0.5, 0.5, 0]], "relaxed_in": "r²SCAN", "starting_structure": "a calculated one from the Alexandria database"}, "ground_state": {"method": "r²SCAN", "program": "our DFT code", "energy_above_hull_meV_per_atom": 47, "magnetic_order": "none"}, "run_times": {"this_property": ["Our DFT code, r²SCAN single point with Bader charges (5 atoms, 350 k-points): 8 s on 4 vCPUs (Intel Xeon)."]}}